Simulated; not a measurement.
{"formula": "CuZnF6", "space_group": "R-3", "property": "electric field gradients and quadrupole couplings", "method": {"name": "r²SCAN", "program": "dft", "known_error": "In our tests on 74 crystals, none a known magnet or with a U, 83 quadrupole couplings lay typically 10% from the measured ones, but small ones can be far off, and in four salts with nearly degenerate d orbitals Fe's Mössbauer splittings were mostly 1.6 to 3 times too large."}, "notes": ["The gradients are for atoms at rest. Vzz is the tensor's principal value of largest size. A coupling is the size of eQVzz/h, for the isotope's tabulated quadrupole moment Q (Stone, IAEA, INDC(NDS)-0833, 2021).", "The gradients are those of the magnetic state, whose order, uneven filling of the orbitals or slight distortion can give a site a gradient or an asymmetry that the structure's symmetry forbids. Where it makes a site's atoms differ, the largest is given. An NQR line leaves out the hyperfine field of that order, which would split it.", "The remaining notes are on the crystal's structure and ground state.", "Without a U, r²SCAN can turn an insulating oxide or halide with moments into a metal.", "r²SCAN can give a metal moments that are too large, or that the real one lacks, and can choose the wrong order."], "caution": "Some of these results are doubtful; see the notes after them.", "values": {"sites": {"Cu": {"Vzz_1e21_V_per_m2": -0.19, "asymmetry": 0.0, "Vzz_axis": "along c", "isotope": "63Cu", "quadrupole_coupling_size_MHz": 1.02, "highest_NQR_line_MHz": 0.51}, "Zn": {"Vzz_1e21_V_per_m2": -0.73, "asymmetry": 0.0, "isotope": "67Zn", "quadrupole_coupling_size_MHz": 2.17, "highest_NQR_line_MHz": 0.65}, "F": {"Vzz_1e21_V_per_m2": 23.0, "asymmetry": 0.2}}}, "structure": {"cell": {"a": 4.955, "c": 13.111}, "sites": [["Cu", "3a", 0, 0, 0], ["Zn", "3b", 0, 0, 0.5], ["F", "18f", 0.0121, 0.3862, 0.7477]], "relaxed_in": "r²SCAN", "starting_structure": "a calculated one from the Alexandria database"}, "ground_state": {"method": "r²SCAN", "program": "dft", "energy_above_hull_meV_per_atom": 33, "magnetic_order": "ferromagnetic"}, "notes_on_the_results": {"notes": ["At Cu, a coarser mesh of k-points changes the gradient by 6%.", "By Löwdin's projections, Cu's d orbitals hold 8.72 electrons, and dxy + dx²−y² − (dxz + dyz)/2 − dz² is 0.00, with z along the axis of Vzz. These counts move charge from anions to cations, so they compare only between sites with like neighbours, and to about 0.03 electron. A positive imbalance makes Vzz more positive, but uneven p orbitals, which aren't counted, often outweigh it.", "At Zn and F, a coarser mesh of k-points may change the gradient by up to a quarter, or by 0.04 × 10²¹ V/m² where it is small.", "The remaining notes are on the crystal's structure and ground state.", "The Cu ions lie on a symmetry axis and, by a rough count from the net moment, may have their d level partly filled, and no run started from a Jahn–Teller distortion that alternates from ion to ion. So r²SCAN could have missed a gap that needs such a distortion, or an order of the orbitals or charges."]}, "run_times": {"this_property": ["r²SCAN single point with electric field gradients, 2 runs (8 atoms, spin-polarised): 38 s (13×13×13 k-mesh) and 1.7 min (17×17×17 k-mesh) on 16 vCPUs (AMD EPYC).", "r²SCAN single point (8 atoms, 10×10×10 k-mesh, spin-polarised): 25 s on 16 vCPUs (AMD EPYC).", "Together these used 43 vCPU-minutes."]}}